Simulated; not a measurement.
{"formula": "Mn2Si", "space_group": "Immm", "property": "magnetocrystalline anisotropy and orbital moments", "method": {"name": "r²SCAN with spin–orbit coupling, in the projected form, by second variation, summed by tetrahedra", "program": "dft", "known_error": "On 20 ferromagnetic metals in our tests, given their measured structures and orders, it had the measured easy direction for 16 and the anisotropy constant within a factor of two for 10, but another order can reverse its sign. r²SCAN has no unique form for spins that can tilt. On 60 random magnets with small cells, in the DFT code but with smearing, older PAW data and coarser k-meshes, the spin–orbit part in its multicollinear form, which we trust less, differed from the projected form's by a median of 21%, and had the other sign for 6. In the projected form, second variation came within 10% of self-consistent runs for 56 of the 58 of those that had both."}, "notes": ["The anisotropy is for 0 K, and includes the dipolar energy. We haven't tested the orbital moments against measurements.", "The remaining notes are on the crystal's structure and ground state.", "r²SCAN can give a metal moments that are too large, or that the real one lacks, and can choose the wrong order.", "r²SCAN's large moments on Mn made several metals' volumes over 5% too large in our tests."], "caution": "The crystal's structure or ground state is in some doubt; see the notes after the results.", "values": {"anisotropy_constant_MJ_per_m3": 0.12, "anisotropy_energy_meV_per_magnetic_atom": 0.014, "easy_axis": "[1 0.01 0.55]", "hard_axis": "[1 0 −0.24]", "direction_is_clear_of_the_k_point_error": true, "orbital_moments_μB": {"spins along [1 0.01 0.55]": {"Mn": 0.016}, "spins along [0 1 0]": {"Mn": 0.01}}}, "structure": {"cell": {"a": 2.789, "b": 3.578, "c": 7.626}, "sites": [["Mn", "4i", 0, 0, 0.3372], ["Si", "2a", 0, 0, 0]], "relaxed_in": "r²SCAN", "starting_structure": "a calculated one from the Alexandria database"}, "ground_state": {"method": "r²SCAN", "program": "dft", "energy_above_hull_meV_per_atom": 128, "magnetic_order": "antiferromagnetic"}, "notes_on_the_results": {"notes": ["In the calculated order, spins are opposed in all of the Mn–Mn pairs at 2.48 Å and in half at 2.63 Å. The real crystal's pattern can be another.", "Spin–orbit coupling is added to the collinear state by second variation. In r²SCAN the spin moments within atomic spheres are Mn ±3.06 μB.", "The easiest direction is [1 0.01 0.55]. Spins along [0 1 0] cost 0.0142 meV per magnetic atom more, and along [1 0 −0.24], the hardest, 0.0563. The barrier between the first two is K = 0.120 MJ/m³, to within about 0.004 from the k-points and how they are summed. The order has less symmetry than the crystal, and this is for the domain whose spins are reversed by the shortest step along [1 1 −1] and kept by that along [1 −1 1].", "In meV per magnetic atom, the energy along [0 1 0] less that along [1 0.01 0.55] is made of +0.086 from spin–orbit coupling in second variation with smearing, +0.000 from removing the smearing and −0.073 from the dipolar fields between the atoms (without a sample's shape). Half the change in each element's spin–orbit energy is Mn +0.085, Si +0.000. That splits what two elements cause together equally between them, and would add up to the first part if second order were exact.", "Orbital moments are means over a site's atoms, projected on orthogonalised (Löwdin) atomic orbitals, in second variation, and positive where parallel to the atom's spin.", "The dipolar part is summed over the spin density of the run without spin–orbit coupling. It leaves out each atom's field on itself, taking an atom to be all the points that lie nearest to it. With touching spheres as the atoms, it would be −0.069 meV per magnetic atom, in place of −0.073.", "In its projected form, r²SCAN sees the spin density only along the direction that is being tested, so a tilt of the spins away from that direction has no exchange field.", "The finest k-mesh has 2,160 points. The directions' energies are summed on it by tetrahedra, which have no smearing but converge more slowly with the k-mesh. The density, the spin and orbital moments and the elements' shares have a Gaussian smearing of 0.1 eV. The PAW data and the cutoff, of 528 eV, are the defaults of the DFT code.", "The remaining notes are on the crystal's structure and ground state.", "The crystal's relaxation began in space group C2/m with 6 atoms in the primitive cell, and ended within 0.03 Å of the higher symmetry of space group Immm.", "Another structure of this formula, one built by analogy with a form of Ni₂Si, in space group Pnma, lies 50 meV per atom below the crystal.", "In its magnetic order, a distortion strains the crystal by up to 1.8% and shifts atoms by up to 0.01 Å, which is averaged out in the structure that is given."]}, "run_times": {"this_property": ["r²SCAN single point (12 atoms, 270 k-points, spin-polarised): 38 s on 8 vCPUs (Intel Xeon).", "NumPy and SciPy, dipolar sum over the spin density: 4 s on 8 vCPUs (Intel Xeon).", "r²SCAN single point with force-theorem magnetic anisotropy, continued from the converged state (12 atoms, 270 k-points, 2,160-point k-mesh for the non-self-consistent bands, spin-polarised): 15 min on 8 vCPUs (Intel Xeon).", "Together these used 2.1 vCPU-hours."]}}